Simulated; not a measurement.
{"formula": "LiPdF3", "space_group": "Immm", "property": "effective masses", "method": {"name": "r²SCAN without spin–orbit coupling or phonons, as the bare bands' conductivity masses, averaged over each edge's carriers at 300 K", "program": "The DFT code and BoltzTraP2 26.3.1"}, "notes": ["A carrier's mass is the harmonic mean over directions.", "The distance to the next band is the least at one k-point, among the states within 0.1 eV of the edge.", "Values are capped at 50 mₑ. A heavier mass is only rough, and the interpolation's noise can make it far too light.", "Coordinates of k are in the reciprocal axes of the conventional cell."], "caution": "Some of these results are doubtful; see the notes after them.", "values": {"electron_mass_mₑ": 1.9, "electron_masses_by_direction_mₑ": {"along b": 1.2, "along c": 1.6, "along a": 9.9}, "electron_density_of_states_mass_mₑ": 2.5, "effective_density_of_conduction_states_at_300_K_per_cm3": 9.8e+19, "conduction_bottom_at": "Γ", "distance_to_the_next_conduction_band_eV": 0.53, "hole_mass_mₑ": 1.1, "hole_masses_by_direction_mₑ": {"along a": 0.38, "along b": 7.6, "along c": "over 50"}, "hole_density_of_states_mass_mₑ": 5.7, "effective_density_of_valence_states_at_300_K_per_cm3": 3.4e+20, "valence_top_at": "zone-boundary point k = (0.5, 0, 0.5)", "distance_to_the_next_valence_band_eV": 0.0}, "structure": {"cell": {"a": 2.957, "b": 8.364, "c": 9.967}, "sites": [["Li", "4i", 0, 0, 0.328], ["Pd", "4g", 0, 0.1826, 0], ["F", "4i", 0, 0, 0.1347], ["F", "8l", 0, 0.3488, 0.1364]], "relaxed_in": "r²SCAN", "starting_structure": "a calculated one from the Alexandria database"}, "ground_state": {"method": "r²SCAN", "program": "dft", "energy_above_hull_meV_per_atom": 66, "magnetic_order": "none"}, "notes_on_the_results": {"notes": ["Holes, whose edge lies at the zone-boundary point k = (0.5, 0, 0.5): 0.38 mₑ along a, 7.61 along b and 780 along c, with a harmonic mean of 1.07. Their density-of-states mass, with all bands and valleys, is 5.68 mₑ. At the edge's own wavevector, the next band lies 0.15 eV lower. Among the states within 0.1 eV of the edge, that vertical distance falls to zero.", "The gap of these bands, 0.17 eV, is well under HSE06's with spin–orbit coupling, 1.98, so their edges may be other states than the real ones, or have other shapes.", "The remaining notes are on the crystal's structure and ground state.", "The crystal's relaxation began in space group C2/m with 10 atoms in the primitive cell, and ended within 0.03 Å of the higher symmetry of space group Immm.", "Another structure of this formula, one built by analogy in space group R-3, lies 35 meV per atom below the crystal.", "In r²SCAN, a gap as narrow as this crystal's is often half the real one, or less."], "on_the_method": {"known_error": "These bands' gap is far from HSE06's, which our tests don't cover, and a light band's mass can then be off by a factor of two or more."}}, "run_times": {"this_property": ["r²SCAN single point with band energies, 5 runs (10 atoms, 192 k-points): from 7 s to 15 s (both of those: bands at 320 k-points) on 16 vCPUs (Intel Xeon), summing to 51 s.", "BoltzTraP2, band interpolation and Boltzmann transport (10 atoms, 3 bands, 658 irreducible k-points): 10 s on 4 vCPUs (Intel Xeon).", "Together these used 14 vCPU-minutes."]}}